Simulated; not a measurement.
{"material": "amorphous Hf₀.₉Zr₀.₁O₂ on 4H-SiC", "family": "amorphous insulators on GaN and silicon carbide", "design": {"channel": "4H-SiC", "host": "Hf", "guest": "Zr", "share": 0.1, "nitrogen": 0}, "what": "one periodic stack of amorphous Hf₀.₉Zr₀.₁O₂ and 4H-SiC(0001), with two interfaces", "formula": "Hf28Zr3C120H24O74Si120", "method": "Quenched from the melt with the learned potential PET-MAD, and partly relaxed in r²SCAN with the channel's inner planes held. The barriers use this stack's line-up, HSE06 edges for the channel, and dielectric-dependent PBE0 edges for the vibrating glass. The channel is two mirrored halves, whose backs are capped with hydrogen and face each other across a gap.", "check_against_measurements": {"summary": "Barriers for holes were compared with 18 photoemission values from three groups, mostly of simple oxides on GaN. A change of insulator within one group's values was 0.63 eV off, against 1.03 eV for predicting no change, but among the metal oxides alone it was hardly better than predicting no change. Barriers for electrons failed the same check (1.6 eV off, no better than no change), and oxynitrides, the interface's own dipole and the other properties are unchecked.", "properties": {"barrier for holes": {"bar": "missed, with an error in a change of 0.63 eV, where 0.5 was allowed and predicting no change gives 1.03", "least_change_taken_as_resolved": "0.65 eV"}}, "failed": {"barrier for electrons": "an error in a change of 1.63 eV, against a bar of 0.50 and 1.60 for predicting no change"}}, "known_limit": "Against 12 measured cases on GaN and SiC, ten of this method's conduction edges were within about 0.8 eV, as often high as low. MgO's was about 3 eV too low, and that of an oxide of Al and Ti 1.5 eV too high. So a change in the barrier for electrons between insulators was no better than predicting none.", "caveats": ["By our own rule, a cell is partly crystallised if its cations' strongest Bragg peak is over half a perfect crystal's. Glassy ones have 0.15 to 0.4 of it, and some lie between.", "The hybrid's gaps of these glasses can miss those of real films by about 2 eV either way. Silica's is 9.9 eV against a measured 8.9 (Afanas'ev and Stesmans, 2000), and MgO's barriers on GaN are 2.3 eV for holes and 0.1 for electrons, against a measured 1.2 and 2.8 (Supardan and colleagues, 2019)."], "against_photoemission": "This very pair wasn't compared. In the check's HfO₂ on 4H-SiC, the insulator's conduction edge over the channel's valence edge is 0.23 eV above one group's measured value, and the barrier for holes is 0.57 eV above one group's measured value. This design may miss by another amount.", "quench_ps": 13.8, "partly_crystallised": false, "strongest_bragg_peak_of_the_cations": 0.328, "barriers_ev": {"electrons": 0.776, "holes": 2.212}, "r2scan_gap_at_one_k_point_ev": 3.052, "largest_force_left_ev_angstrom": 0.081, "structure_from_learned_potential": {"lattice_angstrom": [[9.228, 5.328, 0.0], [-9.228, 5.328, 0.0], [0.0, 0.0, 43.835]], "sites_fractional": [["Si", 0.0017, 0.5027, 0.6251], ["Si", 0.1671, 0.8385, 0.6253], ["Si", 0.0015, 0.0053, 0.6257], ["Si", 0.1666, 0.3359, 0.6248], ["Si", 0.3356, 0.6697, 0.6249], ["Si", 0.3328, 0.1706, 0.6251], ["Si", 0.5062, 0.5046, 0.6274], ["Si", 0.6669, 0.8381, 0.6261], ["Si", 0.5021, 0.0072, 0.6247], ["Si", 0.6699, 0.3381, 0.624], ["Si", 0.8362, 0.6711, 0.6271], ["Si", 0.8348, 0.1704, 0.6252], ["C", 0.1683, 0.6712, 0.6113], ["C", 0.3336, 0.0037, 0.6112], ["C", 0.1675, 0.1695, 0.6107], ["C", 0.337, 0.5024, 0.6119], ["C", 0.501, 0.8383, 0.6111], ["C", 0.5003, 0.3362, 0.6112], ["C", 0.6699, 0.6715, 0.6123], ["C", 0.8346, 0.0032, 0.6114], ["C", 0.6693, 0.1704, 0.6103], ["C", 0.8363, 0.5057, 0.6111], ["C", 0.0004, 0.8371, 0.6116], ["C", 0.0004, 0.3364, 0.6106], ["Si", 0.1668, 0.6675, 0.5679], ["Si", 0.3332, 0.0005, 0.5678], ["Si", 0.1668, 0.167, 0.5677], ["Si", 0.3344, 0.5003, 0.5683], ["Si", 0.5003, 0.8342, 0.5679], ["Si", 0.4996, 0.334, 0.568], ["Si", 0.6673, 0.6675, 0.5685], ["Si", 0.8335, 0.0003, 0.5681], ["Si", 0.6673, 0.1671, 0.5675], ["Si", 0.8339, 0.5013, 0.5679], ["Si", 0.9995, 0.8336, 0.5681], ["Si", 0.9997, 0.3337, 0.5677], ["C", 0.1667, 0.5, 0.5535], ["C", 0.3333, 0.8333, 0.5535], ["C", 0.1667, 1.0, 0.5535], ["C", 0.3333, 0.3333, 0.5535], ["C", 0.5, 0.6667, 0.5535], ["C", 0.5, 0.1667, 0.5535], ["C", 0.6667, 0.5, 0.5535], ["C", 0.8333, 0.8333, 0.5535], ["C", 0.6667, 1.0, 0.5535], ["C", 0.8333, 0.3333, 0.5535], ["C", 0.0, 0.6667, 0.5535], ["C", 0.0, 0.1667, 0.5535], ["Si", 0.1667, 0.5, 0.5103], ["Si", 0.3333, 0.8333, 0.5103], ["Si", 0.1667, 1.0, 0.5103], ["Si", 0.3333, 0.3333, 0.5103], ["Si", 0.5, 0.6667, 0.5103], ["Si", 0.5, 0.1667, 0.5103], ["Si", 0.6667, 0.5, 0.5103], ["Si", 0.8333, 0.8333, 0.5103], ["Si", 0.6667, 1.0, 0.5103], ["Si", 0.8333, 0.3333, 0.5103], ["Si", 0.0, 0.6667, 0.5103], ["Si", 0.0, 0.1667, 0.5103], ["C", 0.1667, 0.6667, 0.4959], ["C", 0.3333, 0.0, 0.4959], ["C", 0.1667, 0.1667, 0.4959], ["C", 0.3333, 0.5, 0.4959], ["C", 0.5, 0.8333, 0.4959], ["C", 0.5, 0.3333, 0.4959], ["C", 0.6667, 0.6667, 0.4959], ["C", 0.8333, 0.0, 0.4959], ["C", 0.6667, 0.1667, 0.4959], ["C", 0.8333, 0.5, 0.4959], ["C", 0.0, 0.8333, 0.4959], ["C", 0.0, 0.3333, 0.4959], ["Si", 0.1667, 0.6667, 0.4528], ["Si", 0.3333, 0.0, 0.4528], ["Si", 0.1667, 0.1667, 0.4528], ["Si", 0.3333, 0.5, 0.4528], ["Si", 0.5, 0.8333, 0.4528], ["Si", 0.5, 0.3333, 0.4528], ["Si", 0.6667, 0.6667, 0.4528], ["Si", 0.8333, 0.0, 0.4528], ["Si", 0.6667, 0.1667, 0.4528], ["Si", 0.8333, 0.5, 0.4528], ["Si", 0.0, 0.8333, 0.4528], ["Si", 0.0, 0.3333, 0.4528], ["C", 1.0, 0.5, 0.4386], ["C", 0.1667, 0.8333, 0.4386], ["C", 0.0, 0.0, 0.4386], ["C", 0.1667, 0.3333, 0.4386], ["C", 0.3333, 0.6667, 0.4386], ["C", 0.3333, 0.1667, 0.4386], ["C", 0.5, 0.5, 0.4386], ["C", 0.6667, 0.8333, 0.4386], ["C", 0.5, 1.0, 0.4386], ["C", 0.6667, 0.3333, 0.4386], ["C", 0.8333, 0.6667, 0.4386], ["C", 0.8333, 0.1667, 0.4386], ["Si", 1.0, 0.5, 0.3954], ["Si", 0.1667, 0.8333, 0.3954], ["Si", 0.0, 0.0, 0.3954], ["Si", 0.1667, 0.3333, 0.3954], ["Si", 0.3333, 0.6667, 0.3954], ["Si", 0.3333, 0.1667, 0.3954], ["Si", 0.5, 0.5, 0.3954], ["Si", 0.6667, 0.8333, 0.3954], ["Si", 0.5, 1.0, 0.3954], ["Si", 0.6667, 0.3333, 0.3954], ["Si", 0.8333, 0.6667, 0.3954], ["Si", 0.8333, 0.1667, 0.3954], ["C", 0.1667, 0.6667, 0.381], ["C", 0.3333, 0.0, 0.381], ["C", 0.1667, 0.1667, 0.381], ["C", 0.3333, 0.5, 0.381], ["C", 0.5, 0.8333, 0.381], ["C", 0.5, 0.3333, 0.381], ["C", 0.6667, 0.6667, 0.381], ["C", 0.8333, 0.0, 0.381], ["C", 0.6667, 0.1667, 0.381], ["C", 0.8333, 0.5, 0.381], ["C", 0.0, 0.8333, 0.381], ["C", 0.0, 0.3333, 0.381], ["H", 0.1667, 0.6667, 0.3566], ["H", 0.3333, 0.0, 0.3566], ["H", 0.1667, 0.1667, 0.3566], ["H", 0.3333, 0.5, 0.3566], ["H", 0.5, 0.8333, 0.3566], ["H", 0.5, 0.3333, 0.3566], ["H", 0.6667, 0.6667, 0.3566], ["H", 0.8333, 0.0, 0.3566], ["H", 0.6667, 0.1667, 0.3566], ["H", 0.8333, 0.5, 0.3566], ["H", 0.0, 0.8333, 0.3566], ["H", 0.0, 0.3333, 0.3566], ["Si", 0.0007, 0.5042, 0.9991], ["Si", 0.1694, 0.8372, 0.9988], ["Si", 0.0004, 0.0061, 0.0005], ["Si", 0.1662, 0.3371, 0.9989], ["Si", 0.3345, 0.6732, 0.9991], ["Si", 0.3342, 0.1721, 0.9999], ["Si", 0.499, 0.5018, 0.9999], ["Si", 0.6639, 0.8341, 0.0002], ["Si", 0.5011, 0.0085, 0.999], ["Si", 0.6706, 0.34, 0.0009], ["Si", 0.8364, 0.6708, 0.0001], ["Si", 0.8339, 0.1704, 0.9992], ["C", 0.1681, 0.6706, 0.0137], ["C", 0.3334, 0.0038, 0.0138], ["C", 0.1674, 0.1712, 0.014], ["C", 0.3329, 0.5047, 0.0135], ["C", 0.5001, 0.8393, 0.0135], ["C", 0.501, 0.3372, 0.0146], ["C", 0.6675, 0.6687, 0.014], ["C", 0.8313, 0.0016, 0.0142], ["C", 0.6679, 0.1706, 0.014], ["C", 0.8361, 0.5055, 0.0146], ["C", 0.003, 0.8386, 0.0136], ["C", 0.0001, 0.3371, 0.0138], ["Si", 0.167, 0.6672, 0.057], ["Si", 0.3332, 0.0004, 0.0571], ["Si", 0.1668, 0.1675, 0.0573], ["Si", 0.3328, 0.5008, 0.057], ["Si", 0.4999, 0.8345, 0.0571], ["Si", 0.5, 0.334, 0.0575], ["Si", 0.6669, 0.6668, 0.0573], ["Si", 0.8328, 0.0002, 0.0573], ["Si", 0.6668, 0.167, 0.0572], ["Si", 0.8339, 0.501, 0.0575], ["Si", 0.0009, 0.8343, 0.0572], ["Si", 0.0, 0.3341, 0.057], ["C", 0.1667, 0.5, 0.0717], ["C", 0.3333, 0.8333, 0.0717], ["C", 0.1667, 1.0, 0.0717], ["C", 0.3333, 0.3333, 0.0717], ["C", 0.5, 0.6667, 0.0717], ["C", 0.5, 0.1667, 0.0717], ["C", 0.6667, 0.5, 0.0717], ["C", 0.8333, 0.8333, 0.0717], ["C", 0.6667, 1.0, 0.0717], ["C", 0.8333, 0.3333, 0.0717], ["C", 0.0, 0.6667, 0.0717], ["C", 0.0, 0.1667, 0.0717], ["Si", 0.1667, 0.5, 0.1149], ["Si", 0.3333, 0.8333, 0.1149], ["Si", 0.1667, 1.0, 0.1149], ["Si", 0.3333, 0.3333, 0.1149], ["Si", 0.5, 0.6667, 0.1149], ["Si", 0.5, 0.1667, 0.1149], ["Si", 0.6667, 0.5, 0.1149], ["Si", 0.8333, 0.8333, 0.1149], ["Si", 0.6667, 1.0, 0.1149], ["Si", 0.8333, 0.3333, 0.1149], ["Si", 0.0, 0.6667, 0.1149], ["Si", 0.0, 0.1667, 0.1149], ["C", 0.1667, 0.6667, 0.1293], ["C", 0.3333, 0.0, 0.1293], ["C", 0.1667, 0.1667, 0.1293], ["C", 0.3333, 0.5, 0.1293], ["C", 0.5, 0.8333, 0.1293], ["C", 0.5, 0.3333, 0.1293], ["C", 0.6667, 0.6667, 0.1293], ["C", 0.8333, 0.0, 0.1293], ["C", 0.6667, 0.1667, 0.1293], ["C", 0.8333, 0.5, 0.1293], ["C", 0.0, 0.8333, 0.1293], ["C", 0.0, 0.3333, 0.1293], ["Si", 0.1667, 0.6667, 0.1723], ["Si", 0.3333, 0.0, 0.1723], ["Si", 0.1667, 0.1667, 0.1723], ["Si", 0.3333, 0.5, 0.1723], ["Si", 0.5, 0.8333, 0.1723], ["Si", 0.5, 0.3333, 0.1723], ["Si", 0.6667, 0.6667, 0.1723], ["Si", 0.8333, 0.0, 0.1723], ["Si", 0.6667, 0.1667, 0.1723], ["Si", 0.8333, 0.5, 0.1723], ["Si", 0.0, 0.8333, 0.1723], ["Si", 0.0, 0.3333, 0.1723], ["C", 1.0, 0.5, 0.1866], ["C", 0.1667, 0.8333, 0.1866], ["C", 0.0, 0.0, 0.1866], ["C", 0.1667, 0.3333, 0.1866], ["C", 0.3333, 0.6667, 0.1866], ["C", 0.3333, 0.1667, 0.1866], ["C", 0.5, 0.5, 0.1866], ["C", 0.6667, 0.8333, 0.1866], ["C", 0.5, 1.0, 0.1866], ["C", 0.6667, 0.3333, 0.1866], ["C", 0.8333, 0.6667, 0.1866], ["C", 0.8333, 0.1667, 0.1866], ["Si", 1.0, 0.5, 0.2298], ["Si", 0.1667, 0.8333, 0.2298], ["Si", 0.0, 0.0, 0.2298], ["Si", 0.1667, 0.3333, 0.2298], ["Si", 0.3333, 0.6667, 0.2298], ["Si", 0.3333, 0.1667, 0.2298], ["Si", 0.5, 0.5, 0.2298], ["Si", 0.6667, 0.8333, 0.2298], ["Si", 0.5, 1.0, 0.2298], ["Si", 0.6667, 0.3333, 0.2298], ["Si", 0.8333, 0.6667, 0.2298], ["Si", 0.8333, 0.1667, 0.2298], ["C", 0.1667, 0.6667, 0.2441], ["C", 0.3333, 0.0, 0.2441], ["C", 0.1667, 0.1667, 0.2441], ["C", 0.3333, 0.5, 0.2441], ["C", 0.5, 0.8333, 0.2441], ["C", 0.5, 0.3333, 0.2441], ["C", 0.6667, 0.6667, 0.2441], ["C", 0.8333, 0.0, 0.2441], ["C", 0.6667, 0.1667, 0.2441], ["C", 0.8333, 0.5, 0.2441], ["C", 0.0, 0.8333, 0.2441], ["C", 0.0, 0.3333, 0.2441], ["H", 0.1667, 0.6667, 0.2686], ["H", 0.3333, 0.0, 0.2686], ["H", 0.1667, 0.1667, 0.2686], ["H", 0.3333, 0.5, 0.2686], ["H", 0.5, 0.8333, 0.2686], ["H", 0.5, 0.3333, 0.2686], ["H", 0.6667, 0.6667, 0.2686], ["H", 0.8333, 0.0, 0.2686], ["H", 0.6667, 0.1667, 0.2686], ["H", 0.8333, 0.5, 0.2686], ["H", 0.0, 0.8333, 0.2686], ["H", 0.0, 0.3333, 0.2686], ["O", 0.6155, 0.8966, 0.8372], ["Zr", 0.9326, 0.7201, 0.7651], ["Hf", 0.4705, 0.6336, 0.9331], ["O", 0.1393, 0.1806, 0.8977], ["Hf", 0.6355, 0.9834, 0.6921], ["Hf", 0.7807, 0.8356, 0.822], ["O", 0.988, 0.0119, 0.9628], ["Hf", 0.45, 0.7309, 0.8593], ["O", 0.1747, 0.8286, 0.9609], ["O", 0.881, 0.5077, 0.7731], ["O", 0.6016, 0.3859, 0.719], ["Hf", 0.1569, 0.0175, 0.6945], ["O", 0.5787, 0.6387, 0.8434], ["O", 0.7282, 0.2531, 0.8375], ["O", 0.4774, 0.807, 0.9036], ["O", 0.1496, 0.3251, 0.6615], ["O", 0.7913, 0.6618, 0.802], ["O", 0.0022, 0.1752, 0.7774], ["O", 0.2242, 0.4223, 0.7177], ["O", 0.6666, 0.3379, 0.6608], ["Hf", 0.3002, 0.8754, 0.742], ["O", 0.4901, 0.5049, 0.9627], ["O", 0.2726, 0.3494, 0.7879], ["O", 0.6496, 0.1671, 0.7136], ["O", 0.4668, 0.0592, 0.8347], ["O", 0.1956, 0.6758, 0.7188], ["O", 0.4353, 0.9458, 0.7804], ["O", 0.3503, 0.6912, 0.9608], ["O", 0.8437, 0.7758, 0.8612], ["Hf", 0.8311, 0.8456, 0.9367], ["O", 0.2798, 0.2735, 0.8433], ["O", 0.5368, 0.639, 0.7186], ["Hf", 0.8741, 0.9837, 0.7528], ["O", 0.9336, 0.5293, 0.8368], ["O", 0.8523, 0.6857, 0.9623], ["O", 0.0069, 0.5097, 0.6625], ["O", 0.8175, 0.7818, 0.7364], ["O", 0.1563, 0.9748, 0.8449], ["Hf", 0.8826, 0.3732, 0.8726], ["Zr", 0.6758, 0.5928, 0.7011], ["Zr", 0.3508, 0.8682, 0.9276], ["O", 0.1565, 0.8451, 0.6636], ["O", 0.6049, 0.4089, 0.8471], ["O", 0.3584, 0.5308, 0.8953], ["O", 0.4624, 0.853, 0.7187], ["O", 0.9524, 0.3346, 0.7276], ["O", 0.1571, 0.3272, 0.9618], ["O", 0.7007, 0.24, 0.7786], ["O", 0.8427, 0.1703, 0.9621], ["O", 0.091, 0.8451, 0.7232], ["Hf", 0.5159, 0.2144, 0.6908], ["O", 0.8713, 0.0036, 0.9077], ["O", 0.8459, 0.6717, 0.6653], ["Hf", 0.1385, 0.3702, 0.759], ["O", 0.2869, 0.761, 0.8391], ["O", 0.723, 0.9474, 0.7844], ["Hf", 0.9984, 0.1963, 0.9333], ["O", 0.5363, 0.3565, 0.9016], ["Hf", 0.0034, 0.6582, 0.9314], ["Hf", 0.0337, 0.6632, 0.6915], ["O", 0.1591, 0.5372, 0.7801], ["Hf", 0.2718, 0.9334, 0.8146], ["O", 0.0199, 0.348, 0.9022], ["Hf", 0.4401, 0.4393, 0.819], ["Hf", 0.7392, 0.4244, 0.8079], ["O", 0.5583, 0.4053, 0.7902], ["O", 0.702, 0.2314, 0.8956], ["Hf", 0.0045, 0.229, 0.6943], ["O", 0.1471, 0.7876, 0.7801], ["O", 0.8339, 0.1654, 0.6631], ["Hf", 0.3573, 0.6282, 0.7042], ["O", 0.6596, 0.6779, 0.9117], ["O", 0.9994, 0.5181, 0.9622], ["O", 0.6542, 0.816, 0.9623], ["O", 0.0452, 0.369, 0.8452], ["O", 0.8652, 0.57, 0.7198], ["O", 0.9663, 0.9193, 0.7876], ["O", 0.082, 0.1203, 0.7208], ["Hf", 0.7781, 0.3541, 0.7385], ["O", 0.3097, 0.5367, 0.8369], ["Hf", 0.545, 0.2069, 0.8691], ["Hf", 0.701, 0.5754, 0.8787], ["O", 0.5284, 0.5118, 0.6645], ["Hf", 0.0205, 0.9755, 0.877], ["Hf", 0.1331, 0.5646, 0.8225], ["O", 0.673, 0.3435, 0.9639], ["Hf", 0.6208, 0.0533, 0.8047], ["O", 0.9892, 0.8335, 0.9125], ["O", 0.3461, 0.182, 0.9626], ["O", 0.4123, 0.057, 0.9037], ["O", 0.3378, 0.6685, 0.6619], ["O", 0.3284, 0.1623, 0.6636], ["O", 0.3467, 0.0561, 0.7173], ["Hf", 0.5119, 0.2255, 0.9366], ["O", 0.0139, 0.0182, 0.6633], ["O", 0.4929, 0.0209, 0.9612], ["O", 0.2636, 0.0826, 0.7894], ["O", 0.6595, 0.8487, 0.6633], ["Hf", 0.1953, 0.3633, 0.8737], ["O", 0.9453, 0.0349, 0.839], ["O", 0.8164, 0.0455, 0.7151], ["Hf", 0.1296, 0.1321, 0.808], ["O", 0.856, 0.5331, 0.8962], ["O", 0.5108, 0.0292, 0.6623], ["O", 0.1775, 0.7141, 0.9072]]}, "structure_after_r2scan": {"lattice_angstrom": [[9.228, 5.328, 0.0], [-9.228, 5.328, 0.0], [0.0, 0.0, 43.835]], "sites_fractional": [["Si", 1.0, 0.4985, 0.6247], ["Si", 0.1653, 0.8341, 0.6254], ["Si", 0.0007, 0.0026, 0.626], ["Si", 0.1649, 0.333, 0.6249], ["Si", 0.3341, 0.6661, 0.625], ["Si", 0.332, 0.1669, 0.6254], ["Si", 0.5041, 0.5007, 0.6274], ["Si", 0.6652, 0.8334, 0.6255], ["Si", 0.5007, 0.0026, 0.6247], ["Si", 0.6678, 0.3341, 0.6243], ["Si", 0.8344, 0.6668, 0.6274], ["Si", 0.832, 0.1654, 0.625], ["C", 0.1671, 0.6679, 0.6114], ["C", 0.3323, 0.0001, 0.6115], ["C", 0.167, 0.167, 0.611], ["C", 0.3352, 0.4993, 0.6119], ["C", 0.4994, 0.8346, 0.611], ["C", 0.4989, 0.3329, 0.6114], ["C", 0.6685, 0.6675, 0.6122], ["C", 0.8336, 0.9995, 0.6113], ["C", 0.6674, 0.1671, 0.6104], ["C", 0.8343, 0.5018, 0.6112], ["C", 0.9991, 0.8343, 0.612], ["C", 0.9984, 0.3325, 0.6106], ["Si", 0.1668, 0.6671, 0.568], ["Si", 0.333, 0.9998, 0.5679], ["Si", 0.1669, 0.1666, 0.5679], ["Si", 0.3341, 0.4996, 0.5683], ["Si", 0.4999, 0.8336, 0.5679], ["Si", 0.4992, 0.3333, 0.5681], ["Si", 0.6672, 0.6666, 0.5685], ["Si", 0.8335, 0.9997, 0.568], ["Si", 0.6671, 0.1667, 0.5676], ["Si", 0.8334, 0.5006, 0.568], ["Si", 0.9992, 0.8332, 0.5683], ["Si", 0.9993, 0.333, 0.5677], ["C", 0.1667, 0.5, 0.5535], ["C", 0.3333, 0.8333, 0.5535], ["C", 0.1667, 1.0, 0.5535], ["C", 0.3333, 0.3333, 0.5535], ["C", 0.5, 0.6667, 0.5535], ["C", 0.5, 0.1667, 0.5535], ["C", 0.6667, 0.5, 0.5535], ["C", 0.8333, 0.8333, 0.5535], ["C", 0.6667, 1.0, 0.5535], ["C", 0.8333, 0.3333, 0.5535], ["C", 0.0, 0.6667, 0.5535], ["C", 0.0, 0.1667, 0.5535], ["Si", 0.1667, 0.5, 0.5103], ["Si", 0.3333, 0.8333, 0.5103], ["Si", 0.1667, 1.0, 0.5103], ["Si", 0.3333, 0.3333, 0.5103], ["Si", 0.5, 0.6667, 0.5103], ["Si", 0.5, 0.1667, 0.5103], ["Si", 0.6667, 0.5, 0.5103], ["Si", 0.8333, 0.8333, 0.5103], ["Si", 0.6667, 1.0, 0.5103], ["Si", 0.8333, 0.3333, 0.5103], ["Si", 0.0, 0.6667, 0.5103], ["Si", 0.0, 0.1667, 0.5103], ["C", 0.1667, 0.6667, 0.4959], ["C", 0.3333, 0.0, 0.4959], ["C", 0.1667, 0.1667, 0.4959], ["C", 0.3333, 0.5, 0.4959], ["C", 0.5, 0.8333, 0.4959], ["C", 0.5, 0.3333, 0.4959], ["C", 0.6667, 0.6667, 0.4959], ["C", 0.8333, 0.0, 0.4959], ["C", 0.6667, 0.1667, 0.4959], ["C", 0.8333, 0.5, 0.4959], ["C", 0.0, 0.8333, 0.4959], ["C", 0.0, 0.3333, 0.4959], ["Si", 0.1667, 0.6667, 0.4528], ["Si", 0.3333, 0.0, 0.4528], ["Si", 0.1667, 0.1667, 0.4528], ["Si", 0.3333, 0.5, 0.4528], ["Si", 0.5, 0.8333, 0.4528], ["Si", 0.5, 0.3333, 0.4528], ["Si", 0.6667, 0.6667, 0.4528], ["Si", 0.8333, 0.0, 0.4528], ["Si", 0.6667, 0.1667, 0.4528], ["Si", 0.8333, 0.5, 0.4528], ["Si", 0.0, 0.8333, 0.4528], ["Si", 0.0, 0.3333, 0.4528], ["C", 1.0, 0.5, 0.4386], ["C", 0.1667, 0.8333, 0.4386], ["C", 0.0, 0.0, 0.4386], ["C", 0.1667, 0.3333, 0.4386], ["C", 0.3333, 0.6667, 0.4386], ["C", 0.3333, 0.1667, 0.4386], ["C", 0.5, 0.5, 0.4386], ["C", 0.6667, 0.8333, 0.4386], ["C", 0.5, 1.0, 0.4386], ["C", 0.6667, 0.3333, 0.4386], ["C", 0.8333, 0.6667, 0.4386], ["C", 0.8333, 0.1667, 0.4386], ["Si", 1.0, 0.5, 0.3954], ["Si", 0.1667, 0.8333, 0.3954], ["Si", 0.0, 0.0, 0.3954], ["Si", 0.1667, 0.3333, 0.3954], ["Si", 0.3333, 0.6667, 0.3954], ["Si", 0.3333, 0.1667, 0.3954], ["Si", 0.5, 0.5, 0.3954], ["Si", 0.6667, 0.8333, 0.3954], ["Si", 0.5, 1.0, 0.3954], ["Si", 0.6667, 0.3333, 0.3954], ["Si", 0.8333, 0.6667, 0.3954], ["Si", 0.8333, 0.1667, 0.3954], ["C", 0.1667, 0.6667, 0.381], ["C", 0.3333, 0.0, 0.381], ["C", 0.1667, 0.1667, 0.381], ["C", 0.3333, 0.5, 0.381], ["C", 0.5, 0.8333, 0.381], ["C", 0.5, 0.3333, 0.381], ["C", 0.6667, 0.6667, 0.381], ["C", 0.8333, 0.0, 0.381], ["C", 0.6667, 0.1667, 0.381], ["C", 0.8333, 0.5, 0.381], ["C", 0.0, 0.8333, 0.381], ["C", 0.0, 0.3333, 0.381], ["H", 0.1667, 0.6667, 0.3566], ["H", 0.3333, 0.0, 0.3566], ["H", 0.1667, 0.1667, 0.3566], ["H", 0.3333, 0.5, 0.3566], ["H", 0.5, 0.8333, 0.3566], ["H", 0.5, 0.3333, 0.3566], ["H", 0.6667, 0.6667, 0.3566], ["H", 0.8333, 0.0, 0.3566], ["H", 0.6667, 0.1667, 0.3566], ["H", 0.8333, 0.5, 0.3566], ["H", 0.0, 0.8333, 0.3566], ["H", 0.0, 0.3333, 0.3566], ["Si", 0.9994, 0.4987, 0.9995], ["Si", 0.1681, 0.8316, 0.9986], ["Si", 0.9985, 0.9999, 0.0004], ["Si", 0.1646, 0.3312, 0.9989], ["Si", 0.3335, 0.6675, 0.9993], ["Si", 0.3333, 0.1671, 1.0], ["Si", 0.4977, 0.4965, 0.0003], ["Si", 0.6626, 0.8287, 1.0], ["Si", 0.4997, 0.0029, 0.9992], ["Si", 0.6687, 0.3349, 0.0008], ["Si", 0.8349, 0.6651, 0.0004], ["Si", 0.833, 0.1656, 0.999], ["C", 0.1673, 0.6658, 0.0137], ["C", 0.3321, 0.9991, 0.0137], ["C", 0.166, 0.166, 0.0138], ["C", 0.3314, 0.4996, 0.0135], ["C", 0.4993, 0.8346, 0.0134], ["C", 0.4999, 0.3326, 0.0147], ["C", 0.6664, 0.6643, 0.014], ["C", 0.8301, 0.9971, 0.0139], ["C", 0.6671, 0.1662, 0.0138], ["C", 0.8345, 0.5003, 0.0146], ["C", 0.0019, 0.8337, 0.0135], ["C", 0.9992, 0.3324, 0.0137], ["Si", 0.1669, 0.6664, 0.057], ["Si", 0.3328, 0.9995, 0.057], ["Si", 0.1665, 0.1665, 0.0572], ["Si", 0.3323, 0.4998, 0.057], ["Si", 0.4999, 0.8338, 0.057], ["Si", 0.4999, 0.3332, 0.0575], ["Si", 0.6668, 0.666, 0.0573], ["Si", 0.8324, 0.9994, 0.0572], ["Si", 0.6668, 0.1662, 0.0571], ["Si", 0.8335, 0.5, 0.0575], ["Si", 0.0008, 0.8336, 0.0571], ["Si", 0.9998, 0.3332, 0.0569], ["C", 0.1667, 0.5, 0.0717], ["C", 0.3333, 0.8333, 0.0717], ["C", 0.1667, 1.0, 0.0717], ["C", 0.3333, 0.3333, 0.0717], ["C", 0.5, 0.6667, 0.0717], ["C", 0.5, 0.1667, 0.0717], ["C", 0.6667, 0.5, 0.0717], ["C", 0.8333, 0.8333, 0.0717], ["C", 0.6667, 1.0, 0.0717], ["C", 0.8333, 0.3333, 0.0717], ["C", 0.0, 0.6667, 0.0717], ["C", 0.0, 0.1667, 0.0717], ["Si", 0.1667, 0.5, 0.1149], ["Si", 0.3333, 0.8333, 0.1149], ["Si", 0.1667, 1.0, 0.1149], ["Si", 0.3333, 0.3333, 0.1149], ["Si", 0.5, 0.6667, 0.1149], ["Si", 0.5, 0.1667, 0.1149], ["Si", 0.6667, 0.5, 0.1149], ["Si", 0.8333, 0.8333, 0.1149], ["Si", 0.6667, 1.0, 0.1149], ["Si", 0.8333, 0.3333, 0.1149], ["Si", 0.0, 0.6667, 0.1149], ["Si", 0.0, 0.1667, 0.1149], ["C", 0.1667, 0.6667, 0.1293], ["C", 0.3333, 0.0, 0.1293], ["C", 0.1667, 0.1667, 0.1293], ["C", 0.3333, 0.5, 0.1293], ["C", 0.5, 0.8333, 0.1293], ["C", 0.5, 0.3333, 0.1293], ["C", 0.6667, 0.6667, 0.1293], ["C", 0.8333, 0.0, 0.1293], ["C", 0.6667, 0.1667, 0.1293], ["C", 0.8333, 0.5, 0.1293], ["C", 0.0, 0.8333, 0.1293], ["C", 0.0, 0.3333, 0.1293], ["Si", 0.1667, 0.6667, 0.1723], ["Si", 0.3333, 0.0, 0.1723], ["Si", 0.1667, 0.1667, 0.1723], ["Si", 0.3333, 0.5, 0.1723], ["Si", 0.5, 0.8333, 0.1723], ["Si", 0.5, 0.3333, 0.1723], ["Si", 0.6667, 0.6667, 0.1723], ["Si", 0.8333, 0.0, 0.1723], ["Si", 0.6667, 0.1667, 0.1723], ["Si", 0.8333, 0.5, 0.1723], ["Si", 0.0, 0.8333, 0.1723], ["Si", 0.0, 0.3333, 0.1723], ["C", 1.0, 0.5, 0.1866], ["C", 0.1667, 0.8333, 0.1866], ["C", 0.0, 0.0, 0.1866], ["C", 0.1667, 0.3333, 0.1866], ["C", 0.3333, 0.6667, 0.1866], ["C", 0.3333, 0.1667, 0.1866], ["C", 0.5, 0.5, 0.1866], ["C", 0.6667, 0.8333, 0.1866], ["C", 0.5, 1.0, 0.1866], ["C", 0.6667, 0.3333, 0.1866], ["C", 0.8333, 0.6667, 0.1866], ["C", 0.8333, 0.1667, 0.1866], ["Si", 1.0, 0.5, 0.2298], ["Si", 0.1667, 0.8333, 0.2298], ["Si", 0.0, 0.0, 0.2298], ["Si", 0.1667, 0.3333, 0.2298], ["Si", 0.3333, 0.6667, 0.2298], ["Si", 0.3333, 0.1667, 0.2298], ["Si", 0.5, 0.5, 0.2298], ["Si", 0.6667, 0.8333, 0.2298], ["Si", 0.5, 1.0, 0.2298], ["Si", 0.6667, 0.3333, 0.2298], ["Si", 0.8333, 0.6667, 0.2298], ["Si", 0.8333, 0.1667, 0.2298], ["C", 0.1667, 0.6667, 0.2441], ["C", 0.3333, 0.0, 0.2441], ["C", 0.1667, 0.1667, 0.2441], ["C", 0.3333, 0.5, 0.2441], ["C", 0.5, 0.8333, 0.2441], ["C", 0.5, 0.3333, 0.2441], ["C", 0.6667, 0.6667, 0.2441], ["C", 0.8333, 0.0, 0.2441], ["C", 0.6667, 0.1667, 0.2441], ["C", 0.8333, 0.5, 0.2441], ["C", 0.0, 0.8333, 0.2441], ["C", 0.0, 0.3333, 0.2441], ["H", 0.1667, 0.6667, 0.2686], ["H", 0.3333, 0.0, 0.2686], ["H", 0.1667, 0.1667, 0.2686], ["H", 0.3333, 0.5, 0.2686], ["H", 0.5, 0.8333, 0.2686], ["H", 0.5, 0.3333, 0.2686], ["H", 0.6667, 0.6667, 0.2686], ["H", 0.8333, 0.0, 0.2686], ["H", 0.6667, 0.1667, 0.2686], ["H", 0.8333, 0.5, 0.2686], ["H", 0.0, 0.8333, 0.2686], ["H", 0.0, 0.3333, 0.2686], ["O", 0.6078, 0.8631, 0.8365], ["Zr", 0.9272, 0.6915, 0.7657], ["Hf", 0.4652, 0.6177, 0.9329], ["O", 0.1352, 0.1577, 0.8973], ["Hf", 0.6295, 0.9663, 0.6922], ["Hf", 0.7739, 0.8051, 0.8221], ["O", 0.9834, 0.9996, 0.9625], ["Hf", 0.442, 0.7002, 0.8591], ["O", 0.1724, 0.819, 0.9607], ["O", 0.877, 0.4803, 0.7734], ["O", 0.6001, 0.371, 0.7195], ["Hf", 0.1589, 0.0039, 0.6949], ["O", 0.5718, 0.6066, 0.8444], ["O", 0.7231, 0.2213, 0.8374], ["O", 0.4688, 0.7848, 0.9031], ["O", 0.1459, 0.321, 0.6616], ["O", 0.7797, 0.6291, 0.8016], ["O", 0.9989, 0.1407, 0.7769], ["O", 0.2394, 0.4117, 0.7179], ["O", 0.6621, 0.3313, 0.6611], ["Hf", 0.2965, 0.8587, 0.7427], ["O", 0.4874, 0.4953, 0.963], ["O", 0.2699, 0.3124, 0.7876], ["O", 0.651, 0.1527, 0.7128], ["O", 0.461, 0.0292, 0.8353], ["O", 0.1941, 0.6607, 0.7187], ["O", 0.4305, 0.9182, 0.781], ["O", 0.3491, 0.681, 0.9608], ["O", 0.8382, 0.751, 0.8611], ["Hf", 0.825, 0.8296, 0.9364], ["O", 0.2797, 0.2447, 0.8434], ["O", 0.5418, 0.6347, 0.718], ["Hf", 0.8647, 0.9539, 0.7528], ["O", 0.9298, 0.4995, 0.836], ["O", 0.8496, 0.675, 0.9625], ["O", 0.0049, 0.5028, 0.6621], ["O", 0.813, 0.7524, 0.7366], ["O", 0.15, 0.9485, 0.8443], ["Hf", 0.8805, 0.3504, 0.8726], ["Zr", 0.6729, 0.5762, 0.7011], ["Zr", 0.3467, 0.8504, 0.9283], ["O", 0.1531, 0.8371, 0.6639], ["O", 0.6049, 0.3817, 0.8471], ["O", 0.3543, 0.5089, 0.8947], ["O", 0.4592, 0.8398, 0.7193], ["O", 0.9529, 0.3059, 0.727], ["O", 0.1547, 0.3173, 0.9616], ["O", 0.7019, 0.2108, 0.7779], ["O", 0.8424, 0.1625, 0.9618], ["O", 0.0895, 0.8312, 0.724], ["Hf", 0.5153, 0.2018, 0.6911], ["O", 0.867, 0.9865, 0.9072], ["O", 0.844, 0.664, 0.6657], ["Hf", 0.1407, 0.3312, 0.7568], ["O", 0.2783, 0.7274, 0.8387], ["O", 0.7152, 0.9186, 0.7838], ["Hf", 0.9965, 0.18, 0.9338], ["O", 0.5342, 0.3381, 0.9014], ["Hf", 0.998, 0.643, 0.9314], ["Hf", 0.0338, 0.6514, 0.6917], ["O", 0.1496, 0.4911, 0.7789], ["Hf", 0.2659, 0.9002, 0.8156], ["O", 0.02, 0.33, 0.9018], ["Hf", 0.4365, 0.4078, 0.8187], ["Hf", 0.7333, 0.3905, 0.8076], ["O", 0.5498, 0.3635, 0.7906], ["O", 0.6994, 0.2115, 0.8956], ["Hf", 0.9979, 0.2006, 0.692], ["O", 0.1402, 0.7498, 0.7814], ["O", 0.8279, 0.1535, 0.6629], ["Hf", 0.3572, 0.6143, 0.7037], ["O", 0.6547, 0.6579, 0.912], ["O", 0.9974, 0.5079, 0.9625], ["O", 0.6518, 0.8068, 0.962], ["O", 0.0419, 0.3419, 0.8449], ["O", 0.8679, 0.5474, 0.7199], ["O", 0.9569, 0.8862, 0.7877], ["O", 0.0864, 0.11, 0.7211], ["Hf", 0.784, 0.3326, 0.7381], ["O", 0.3059, 0.5075, 0.8354], ["Hf", 0.5401, 0.1805, 0.8692], ["Hf", 0.6918, 0.5482, 0.8794], ["O", 0.5236, 0.5052, 0.6646], ["Hf", 0.0131, 0.9531, 0.8767], ["Hf", 0.1269, 0.5325, 0.8203], ["O", 0.6689, 0.3348, 0.9637], ["Hf", 0.6166, 0.0256, 0.8048], ["O", 0.9828, 0.8153, 0.9123], ["O", 0.3456, 0.174, 0.9627], ["O", 0.4084, 0.0389, 0.904], ["O", 0.3354, 0.6635, 0.662], ["O", 0.3278, 0.1547, 0.6641], ["O", 0.3457, 0.0401, 0.7172], ["Hf", 0.509, 0.2088, 0.9372], ["O", 0.014, 0.0178, 0.664], ["O", 0.4911, 0.0114, 0.9612], ["O", 0.2527, 0.0406, 0.7877], ["O", 0.6559, 0.8388, 0.6626], ["Hf", 0.1931, 0.3384, 0.8731], ["O", 0.9398, 0.0085, 0.8382], ["O", 0.8107, 0.0163, 0.7146], ["Hf", 0.1258, 0.0983, 0.8074], ["O", 0.8541, 0.5133, 0.8959], ["O", 0.5089, 0.0192, 0.6625], ["O", 0.1734, 0.6981, 0.9078]]}, "definitions": "The barrier for holes is the channel's valence edge less the insulator's, and that for electrons is the insulator's conduction edge less the channel's. By our own rule, the glass's valence edge passes over one filled level for every 20 anions, which in oxides usually puts it 0.2 to 0.7 eV under the highest, and with nitrogen can put it further. Its conduction edge passes over up to as many empty levels that are spread over fewer than ten atoms.", "run_times": ["r²SCAN and HSE06 on the channel's crystal (8 atoms): 8 s on 16 vCPUs (Intel Xeon).", "melt, quench and vibrations of the glass with PET-MAD, 6 runs (99 atoms): 1,699 to 2,197 s each on 4 vCPUs (AMD EPYC).", "r²SCAN relaxation of the glass in the DFT code, 6 runs (99 atoms): 256 to 1,039 s each on 16 vCPUs (AMD EPYC, Intel Xeon).", "levels of the glass in the DFT code, once with HSE06 and twice with dielectric-dependent PBE0, 6 runs (99 atoms): 452 to 1,726 s each on 16 vCPUs (AMD EPYC, Intel Xeon).", "melt and quench of the insulator on the channel with PET-MAD, 10 runs (273 atoms): 716 to 1,701 s each on 16 vCPUs (AMD EPYC, Intel Xeon).", "r²SCAN relaxation of the stack in the DFT code, 10 runs (369 atoms): 267 to 666 s each on 16 vCPUs (AMD EPYC, Intel Xeon)."]}